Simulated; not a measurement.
{"formula": "LaCrGeO5", "space_group": "Pbam", "property": "band gap", "method": {"name": "HSE06, without phonons or spin–orbit coupling", "program": "dft", "known_error": "In our tests on 44 magnetic insulators of 3d metals, HSE06 missed the measured gap, mostly an edge of absorption, by 0.7 eV on average, and was usually too wide."}, "notes": ["Whether the gap is direct is judged in the zone of the magnetic cell, which is twice as large as the crystal's primitive cell and folds its bands.", "Excitations within a partly filled d shell can absorb light far below this gap.", "The remaining notes are on the crystal's structure and ground state.", "r²SCAN+U can choose the wrong magnetic order, or give one to a crystal that really has none."], "caution": "The crystal's structure or ground state is in some doubt; see the notes after the results.", "values": {"band_gap_eV": 4.24, "gap_type": "direct", "least_direct_gap_eV": 4.24, "sizes_of_the_largest_moments_within_atomic_spheres_μB": {"Cr": 2.43}}, "structure": {"cell": {"a": 7.658, "b": 8.616, "c": 5.8}, "sites": [["La", "4g", 0.1476, 0.3249, 0], ["Cr", "4e", 0, 0, 0.2591], ["Ge", "4h", 0.1132, 0.6412, 0.5], ["O", "4f", 0, 0.5, 0.2949], ["O", "4g", 0.1573, 0.0499, 0], ["O", "4h", 0.168, 0.0729, 0.5], ["O", "8i", 0.0987, 0.7826, 0.2635]], "relaxed_in": "r²SCAN+U (U = 1 eV on Cr)", "starting_structure": "a guess, made by putting other elements into another crystal's structure, and relaxing or resizing it with learned potentials"}, "ground_state": {"method": "r²SCAN+U", "program": "dft", "energy_above_hull_meV_per_atom": 0, "band_gap_eV": 2.8, "magnetic_order": "antiferromagnetic"}, "notes_on_the_results": {"notes": ["The remaining notes are on the crystal's structure and ground state.", "In rougher runs, whose k-points may differ, another magnetic order lies only 2.0 meV per Cr above the one that is given, and has a gap in r²SCAN+U that is about 0.4 eV wider."]}, "run_times": {"this_property": ["HSE06 single point with band energies (64 atoms, 8 k-points, bands at 4 k-points, spin-polarised): 70 s on 32 vCPUs (AMD EPYC)."]}}